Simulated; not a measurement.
{"formula": "AsP3", "space_group": "Pm", "property": "orbital make-up of the electronic states", "method": {"name": "r²SCAN+rVV10, with Löwdin's projections of the states", "program": "our DFT code", "known_error": "In our tests on 61 crystals, our DFT code and VASP agreed within 0.05 eV on a centre and 1 point on a share nine times in ten, but another choice of orbitals often changes a share by 10 to 60% of itself, and typically moves a centre by 0.1 eV, or by 0.3 for an early metal's d and 0.7 for a metal's p."}, "notes": ["Our DFT code projects the states on free atoms' orbitals, made orthogonal by Löwdin's method, and our own script averages over energy, so counts and shares are approximate.", "A shell's centre is the mean energy of the middle 80% of its filled states, over all its element's atoms, and its marks are the means around their 10% and 90% points. Its count includes its share of the bonds, so a formally empty shell has one too.", "Energies are from the valence-band top, and states are counted down to −17 eV. A shell may have gaps between its marks, so its centre is a mean and needn't be a level. Weight in a distant band can pull a mark far out, and the centre too.", "The shares of the highest filled and the lowest empty state are means over any states that are degenerate with them. Those within 0.3 eV can differ, since a flatter band nearby can outweigh that state.", "The rest of the states lies in shells that aren't named, such as most elements' outer s, or in no orbital, as between the atoms."], "caution": "The crystal's structure or ground state is in some doubt; see the notes after the results.", "values": {"filled_shells": {"As 4s": {"electrons_per_atom": 1.7, "centre_eV": -10.71, "lower_mark_eV": -14.5, "upper_mark_eV": -3.4}, "As 4p": {"electrons_per_atom": 3.2, "centre_eV": -4.09, "lower_mark_eV": -10.2, "upper_mark_eV": -1.2}, "P 3p": {"electrons_per_atom": 3.3, "centre_eV": -4.15, "lower_mark_eV": -10.4, "upper_mark_eV": -1.1}}, "shares_within_0.3_eV_of_the_valence_band_top_percent": {"P 3p": 66, "As 4p": 21, "As 4s": 2, "the rest": 11}, "shares_within_0.3_eV_of_the_conduction_band_bottom_percent": {"P 3p": 62, "As 4p": 15, "As 4s": 6, "the rest": 17}, "shares_of_the_highest_filled_state_percent": {"P 3p": 70, "As 4p": 20, "As 4s": 2, "the rest": 9}, "shares_of_the_lowest_empty_state_percent": {"P 3p": 68, "As 4p": 8, "As 4s": 6, "the rest": 17}}, "structure": {"cell": {"a": 4.544, "b": 3.38, "c": 5.698, "beta": 104.7}, "sites": [["As", "1a", 0, 0, 0], ["P", "1a", 0.0514, 0, 0.5908], ["P", "1b", 0.3761, 0.5, 0.5952], ["P", "1b", 0.6432, 0.5, 0.9822]], "relaxed_in": "r²SCAN+rVV10", "starting_structure": "a calculated one from the Alexandria database"}, "ground_state": {"method": "r²SCAN+rVV10", "program": "our DFT code", "energy_above_hull_meV_per_atom": 40, "magnetic_order": "none"}, "notes_on_the_results": {"notes": ["The remaining notes are on the crystal's structure and ground state.", "In r²SCAN+rVV10, a gap as narrow as this crystal's is often half the real one, or less."]}, "run_times": {"this_property": ["Our DFT code, r²SCAN+rVV10 single point with density of states (4 atoms, 378 k-points, 2,080-point k-mesh for the density of states): 15 s on 16 vCPUs (Intel Xeon)."]}}